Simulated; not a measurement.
{"step": "C2H4* → CH2CH* + H*", "face": "CsCl-type RuSi(110)", "about": "Part of a network of reactions for the thermal atomic layer deposition of RuSi on itself. The slab was cut from the crystal at rev-vdW-DF2's lattice (a = 2.931 Å), and is 6.3 Å thick, with its lowest 50% of atoms held and Ru and Si outermost. In rev-vdW-DF2 it had the lowest surface energy of 8 endings of 5 low-index faces that aren't polar, each in its smallest cell, at chemical potentials midway between those of the film's equilibria with its two neighbouring solids. In rev-vdW-DF2's tests of this slab with Cl, CO and an adatom, a finer k-mesh than the energies' moved an energy of adsorption by up to 0.03 eV (1.5%), a wider cell (where the site was the same) by 0.02 eV (1.1%), and more held layers by 0.04 eV (2.2%), where the percentages are of those energies' mean size. The film is taken to be this form of the crystal, though it may grow in another, or be amorphous.", "method": "Plane-wave PAW DFT in our DFT code. rev-vdW-DF2 made the structures and vibrations, from starts that learned potentials proposed, and r²SCAN+rVV10, optB88-vdW and RPBE are single points on those structures. optB88-vdW is close kin to rev-vdW-DF2, so their agreement shows little, and RPBE has no dispersion, so it binds large fragments too weakly. A star marks what is adsorbed. Each fragment is alone in its cell on a clean face, where a film that grows is crowded and rough. Energies are electronic, with no zero-point energy unless they say so. The slab is Ru32Si32, with its lowest 32 atoms held, in a cell of 0.97 nm² by 22.5 Å, with a dipole correction. Its k-mesh is 2×2 shifted for structures and 3×3 for energies, which are extrapolated from a Gaussian smearing of 0.2 eV. Each energy had a search for lower electronic states. rev-vdW-DF2's also tested for a magnet, and the other methods have spin only where it found one. Wavenumbers are with the slab held still, so by the reduced mass the stretch of a bond to one of its atoms is too low, by up to about half where that atom is much the lighter. Reactants and products are each at their lowest found, and apart, from runs that aren't among those timed here. Free molecules and solids were relaxed in rev-vdW-DF2 too, in cells and meshes of their own, and each method has one cutoff for them and the slab. Atoms count as bonded within 1.22 times the sum of their covalent radii plus 0.1 Å, and hollows of different stacking aren't told apart.", "search": "The learned potential PET-MAD began 18 scans and 40 guesses with the bonds half made, and refined the lowest, which it also tried at 24 other places. Another learned potential climbed from 32 copies of the lowest tops. DFT tried 2 of the lowest paths, and a lower one may exist. Moves between sites and conformers are taken to be faster than the step. One calculator jumped between all these structures, which is the likely cause of any warning on its trajectory's energy.", "known_errors": ["Against 15 barriers of small molecules on Ru, Rh, Ir and NiAl, derived from measurements (three are those of functionals that match molecular beams, one of them RPBE), the mean absolute error was 0.41 eV (46% of the mean size) in rev-vdW-DF2, 0.50 (55%) in r²SCAN+rVV10, 0.35 (39%) in optB88-vdW and 0.16 (18%) in RPBE. On average rev-vdW-DF2 put the 7 from the gas 0.56 eV (77%) too low, the 5 splittings on the surface 0.29 eV (31%) too low and the 3 recombinations 0.28 eV (22%) too high. In rev-vdW-DF2, 29 differences between them of over 0.2 eV (0.87 on average) were 58% off, and 86% had the right sign. So rev-vdW-DF2 missed our pass mark (0.2 eV and 25%, with differences under 50% off and 85% right in sign). RPBE met it. Trends between faces are barely tested. No measured case had a halogen, a precursor or a large ligand, or was on Mo or a silicide.", "A random 162 steps were searched again on PET-MAD alone, about three times as hard and from another seed. In rev-vdW-DF2 its top was over 0.1 eV lower (about 14% of a typical barrier) in 24, and that much higher in 11. Only 10 of the lower ones were converged saddles that lead to the products, and those were at most 0.5 eV lower.", "As a test of the program alone, VASP made r²SCAN+rVV10 single points on the same structures for 1099 steps of smaller fragments without spin. Its barriers differed from our DFT code's by a mean 0.004 eV (0.6% of their mean size), and by at most 0.03."], "outcome": "The top is a saddle that was converged on DFT's forces, with a negative curvature along its mode. DFT relaxations from its two sides gave the structures before and after it. Those could stop at 0.05 eV/Å, so either may be a shelf and no true minimum.", "top_above_the_reactants_eV": {"rev-vdW-DF2": 0.9, "r²SCAN+rVV10": 0.96, "optB88-vdW": 1.01, "RPBE": 1.05, "range": "0.15 eV, 15% of their mean size (0.11 eV without RPBE)"}, "top_above_the_free_molecule_eV": {"rev-vdW-DF2": -0.08, "r²SCAN+rVV10": -0.12, "optB88-vdW": 0.09, "RPBE": 0.76, "range": "0.88 eV, 335% of their mean size (0.21 eV without RPBE)", "signs": "differ"}, "reaction_energy_eV": {"rev-vdW-DF2": 0.3, "r²SCAN+rVV10": 0.23, "optB88-vdW": 0.39, "RPBE": 0.57, "range": "0.34 eV, 91% of their mean size (0.16 eV without RPBE)", "signs": "agree"}, "rates": {"about": "By transition-state theory, at kT/h over the highest in free energy of the top and the two sides, with no tunnelling, diffusion or count of equivalent paths. Where two fragments meet, a constant is per site, and is to be multiplied by both coverages. The adsorbate's atoms vibrate harmonically on a rigid slab, with imaginary modes and those under 50 cm⁻¹ raised to that, which understates the entropy of what is loosely bound.", "°C": [200, 300, 400], "forward": {"rev-vdW-DF2_zero_point_change_to_the_top_eV": -0.16, "rev-vdW-DF2_prefactor_over_the_top_at_300_°C_per_s": "2.1e+12", "log10_rate_constant_per_s": {"rev-vdW-DF2": [4.5, 5.9, 6.9], "r²SCAN+rVV10": [3.8, 5.3, 6.4], "optB88-vdW": [3.3, 4.9, 6.0], "RPBE": [2.9, 4.5, 5.7], "range": [1.6, 1.4, 1.2], "range_without_RPBE": [1.2, 1.0, 0.9]}}, "backward": {"rev-vdW-DF2_zero_point_change_to_the_top_eV": 0.01, "rev-vdW-DF2_prefactor_over_the_top_at_300_°C_per_s": "9.4e+12", "log10_rate_constant_per_s": {"rev-vdW-DF2": [6.5, 7.6, 8.5], "r²SCAN+rVV10": [5.0, 6.5, 7.5], "optB88-vdW": [6.3, 7.5, 8.3], "RPBE": [7.7, 8.7, 9.4], "range": [2.7, 2.2, 1.9], "range_without_RPBE": [1.5, 1.1, 1.0]}}, "from_the_gas": {"about": "Of an ideal gas that is trapped at every collision, and then either leaves or takes this step, on 15 sites a nm².", "collisions_per_site_and_s_at_10_Pa": [15000.0, 14000.0, 13000.0], "log10_chance_per_collision": {"rev-vdW-DF2": [-2.3, -2.5, -2.6], "r²SCAN+rVV10": [-1.8, -2.1, -2.3], "optB88-vdW": [-4.0, -3.9, -3.8], "RPBE": [-11.2, -9.9, -8.9], "range": [9.4, 7.8, 6.6], "range_without_RPBE": [2.2, 1.8, 1.5]}}}, "in_rev-vdW-DF2": {"apart": {"C2H4*": "C to 1 Ru (×2)", "CH2CH*": "C to 2 Ru and 1 Si; H to 1 Ru; C to 1 Ru", "H*": "H to 1 Ru"}, "along_the_path": {"before": {"eV_against_the_top_on_the_structures_mesh": -0.92, "parting_C4–H6_Å": 1.09, "bonded": "C to 1 Ru (×2)"}, "top": {"eV_against_the_top_on_the_structures_mesh": 0.0, "parting_C4–H6_Å": 1.7, "bonded": "C to 1 Ru; C to 2 Ru; H to 1 Ru"}, "after": {"eV_against_the_top_on_the_structures_mesh": -0.08, "parting_C4–H6_Å": 2.3, "bonded": "C to 1 Ru; C to 2 Ru and 1 Si; H to 1 Ru"}}, "at_the_top": {"bonds_to_the_slab_Å": {"C1–Ru(s)": [2.23], "C4–Ru(s)": [2.12, 2.26], "H6–Ru(s)": [1.65]}, "own_bonds_Å": {"C1–H2": 1.09, "C1–H3": 1.09, "C1–C4": 1.42, "C4–H5": 1.1}, "bader_charge_e": -0.36, "bader_charges_e": {"C1": -0.12, "H2": 0.04, "H3": 0.04, "C4": -0.33, "H5": 0.05, "H6": -0.04}, "work_function_eV": {"clean": 5.14, "with_it": 4.67}, "d_band_centre_of_the_bonded_atoms_when_clean_eV": -1.33, "largest_move_of_a_slab_atom_Å": 0.26, "wavenumbers_cm-1": "626i 128 237 278 382 435 512 726 883 944 962 1179 1200 1432 1865 2919 3003 3081", "structure_Å": "C1 0.00 0.00 2.14; H2 -0.79 -0.29 2.84; H3 0.96 -0.49 2.33; C4 -0.05 1.32 1.60; H5 -0.78 1.99 2.09; H6 1.44 2.14 1.71; Ru(s) -0.55 -0.17 -0.02; Ru(s) 1.25 2.01 0.07"}}, "notes": ["No barrier was sought between the gas and its adsorbed state."], "run_times": ["a search for a fragment's poses with the learned potential PET-MAD (70 atoms): 147 s on 16 vCPUs (AMD EPYC).", "a search for a step's saddles with the learned potential PET-MAD (70 atoms): 458 s on 16 vCPUs (AMD EPYC).", "rev-vdW-DF2 search for a saddle and its ends in our DFT code, with the learned potential PET-MAD choosing the steps (70 atoms): 254 s on 16 vCPUs (AMD EPYC).", "rev-vdW-DF2 relaxation of a slab in our DFT code (64 atoms): 22 s on 16 vCPUs (AMD EPYC).", "rev-vdW-DF2 single point on a slab in our DFT code, with a search for lower electronic states, 3 runs (64 to 70 atoms): 13 to 154 s each on 16 vCPUs (AMD EPYC).", "r²SCAN+rVV10 single point on a slab in our DFT code, with a search for lower electronic states, 2 runs (64 to 70 atoms): 57 to 71 s each on 16 vCPUs (AMD EPYC).", "optB88-vdW single point on a slab in our DFT code, with a search for lower electronic states, 2 runs (64 to 70 atoms): 25 to 29 s each on 16 vCPUs (AMD EPYC).", "RPBE single point on a slab in our DFT code, with a search for lower electronic states, 2 runs (64 to 70 atoms): 15 to 41 s each on 16 vCPUs (AMD EPYC).", "searches for saddles and their ends with a learned potential, and not DFT (70 atoms): 19 s on one shared H100.", "rev-vdW-DF2 force constants of an adsorbate by finite differences in our DFT code (70 atoms): 353 s on 16 vCPUs (AMD EPYC)."]}